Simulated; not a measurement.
{"reaction": "ReO3(OEt) → ReO3 + OEt", "what": "Loss of OEt from ethoxotrioxorhenium as a radical, in the gas", "ligands": {"OEt": "ethoxo"}, "about": "Each species is calculated as one uncharged molecule in vacuum, in its lowest form found, whatever its form in a real solid, liquid or vapour. Molecules are chosen to fill series, and some have never been made.", "series": ["Loss of X from ReO3X as a radical, in the gas"], "method": {"program": "The DFT code, in Gaussian basis sets, with all electrons and scalar relativity (X2C).", "structures": "Shapes, conformers and spins were searched with the learned potential OrbMol-v2. The lowest few of each spin were then relaxed in PBE0-D3(BJ), which also gave the harmonic vibrations. That used x2c-TZVPPall on C and H, and the energies' basis on other atoms.", "energies": "Single points on those structures, each with a search for lower electronic states, in x2c-TZVPPall (quadruple zeta from K on) with added diffuse functions, and with no counterpoise correction. Open shells are unrestricted, and so is a singlet where that lowers it. Each species has the spin that is lowest in ωB97M-V, which is the main method. ωB97M(2) is a double hybrid. Its second-order term can fail badly for a partly filled d shell, above all in the first row.", "CCSD(T)": "On restricted Hartree–Fock orbitals, in x2c-TZVPPall, plus MP2's change on going to x2c-QZVPPall with added diffuse functions. Hf to Hg instead have cc-pwCVTZ-PP and cc-pwCVQZ-PP, with core potentials. The valence is correlated, with any shells just under it, and the rest is frozen. It isn't extrapolated to a complete basis.", "thermal_terms": "An ideal gas at 1 bar, of rigid rotors with PBE0-D3(BJ)'s unscaled harmonic vibrations. The entropy of modes under about 100 cm⁻¹ is damped by Grimme's formula. Only one conformer counts, so entropies and free energies of floppy molecules are rough. All the methods share these terms, and the spin–orbit shift.", "charges_and_bond_orders": "Intrinsic charges and spin populations come from the DFT code's own form of intrinsic atomic orbitals, and bond orders are Wiberg–Mayer indices in similar orbitals.", "spin_orbit_coupling": "Its shift is that of self-consistent two-component PBE0, in a triple-zeta basis with spin–orbit core potentials on heavy atoms. A light degenerate radical has its first-order lowering instead, and a free F, Cl or Br atom has its hydride's shift plus that lowering (an atom's from the DFT code's built-in PBE atom)."}, "check_against_measurements": "This reaction counts as unchecked, as the check had too few cases like it. On 30 measured transition metals' bond enthalpies (nearly all to F, Cl or methyl, and none of them to Zr or Hf), ωB97M-V is off by a mean of 18 kJ/mol (4.8%), and passes the marks that were set beforehand.", "check_of_the_search": "Of 139 random reactions that were searched again, with 2.5 times the effort and other random starts, 0 of 263 species and 2 of 32 saddles came out over 4 kJ/mol lower. The largest fall in a barrier was 41 kJ/mol (13%). The reaction enthalpies moved by a mean of 0.1 kJ/mol (0.04%). That leaves out 1 whose repeat hadn't ended.", "products_less_reactants": {"enthalpy_at_298_K_kJ_per_mol": {"ωB97M-V": 389.4, "PBE0-D3(BJ)": 393.2, "r²SCAN-D4": 403.6, "ωB97M(2)": 409.2, "CCSD(T)": 407.0}, "agreement": "The 5 values agree on its sign. They span 20 kJ/mol, or 5% of ωB97M-V's.", "its_parts_kJ_per_mol": {"ωB97M-V electronic energy": 407.3, "spin–orbit shift": -2.1, "PBE0-D3(BJ) zero-point energy": -18.7, "heating to 298 K": 2.9}, "PBE0-D3(BJ)_entropy_at_298_K_J_per_mol_K": 182, "ωB97M-V_Gibbs_energy_at_1_bar_kJ_per_mol": {"298 K": 335, "500 K": 296, "700 K": 258}, "D3(BJ)_dispersion's_part_of_PBE0's_value_kJ_per_mol": 11.3}, "the_broken_bond_in_PBE0-D3(BJ)": {"ligand": "OEt", "distances_Å": {"Re–O": 1.835}, "bond_order": 0.85, "relaxed_force_constant_N_per_m": 484, "ligand's_intrinsic_charge_e": -0.27, "ligand's_Bader_charge_e": -0.43, "electronic_energy_to_part_the_unrelaxed_fragments_kJ_per_mol": 433, "their_relaxation_afterwards_kJ_per_mol": {"the rest": -12, "the ligand": -9}}, "ceilings_on_the_rate": {"method": "A rough ceiling, as no path was searched: the equilibrium constant, times the rate at which the two products would rejoin if every collision of hard spheres 5 Å across did so, and at most kT/h. A barrier to rejoining, a change of spin or the need to line up makes the real rate lower, perhaps by powers of ten. It's the forward rate alone, in the high-pressure limit, so a small molecule at a reactor's pressure can be far slower, and a surface far faster. The rates aren't checked against measurements, and an error of 10 kJ/mol changes one 8-fold at 300 °C. The methods share their entropies, whose error can be tenfold too, and isn't in the spread.", "200 °C": {"log10_of_the_rate_per_s": {"ωB97M-V": -23.5, "PBE0-D3(BJ)": -23.9, "r²SCAN-D4": -25.1, "ωB97M(2)": -25.7, "CCSD(T)": -25.5}, "spread_across_methods_in_powers_of_ten": 2.2, "in_ωB97M-V": {"set_by": "the products' parting", "ΔH_kJ_per_mol": 389, "log10_of_the_prefactor_of_exp(−ΔH/RT)_per_s": 19.4}}, "300 °C": {"log10_of_the_rate_per_s": {"ωB97M-V": -16.0, "PBE0-D3(BJ)": -16.3, "r²SCAN-D4": -17.3, "ωB97M(2)": -17.8, "CCSD(T)": -17.6}, "spread_across_methods_in_powers_of_ten": 1.8, "in_ωB97M-V": {"set_by": "the products' parting", "ΔH_kJ_per_mol": 388, "log10_of_the_prefactor_of_exp(−ΔH/RT)_per_s": 19.4}}, "400 °C": {"log10_of_the_rate_per_s": {"ωB97M-V": -10.7, "PBE0-D3(BJ)": -11.0, "r²SCAN-D4": -11.8, "ωB97M(2)": -12.2, "CCSD(T)": -12.1}, "spread_across_methods_in_powers_of_ten": 1.5, "in_ωB97M-V": {"set_by": "the products' parting", "ΔH_kJ_per_mol": 387, "log10_of_the_prefactor_of_exp(−ΔH/RT)_per_s": 19.3}}}, "species": [{"species": "ReO3(OEt)", "name": "ethoxotrioxorhenium", "formula": "C2H5O4Re", "spin": "singlet", "starts_relaxed": {"by the learned potential": 24, "by DFT, until clearly higher": 3}, "in_PBE0-D3(BJ)": {"bonds_to_the_centre": [{"ligand": "O", "count": 3, "distances_Å": {"Re–O": 1.692}, "bond_order": 1.58, "relaxed_force_constant_N_per_m": 915, "ligand's_intrinsic_charge_e": -0.61}, {"ligand": "OEt", "count": 1, "distances_Å": {"Re–O": 1.835}, "bond_order": 0.85, "relaxed_force_constant_N_per_m": 484, "ligand's_intrinsic_charge_e": -0.27}], "angles_degrees": {"O–Re–O": [108, 109, 110, 111]}, "centre's_charge_e": {"intrinsic": 2.1, "Bader": 2.94}, "dipole_moment_D": 4.54, "highest_filled_level_eV": -9.42, "orbital_gap_eV": 6.85, "zero_point_energy_kJ_per_mol": 211.6, "entropy_at_298_K_J_per_mol_K": 396, "strongest_harmonic_infrared_bands_[cm⁻¹,km/mol]": [[931, 69], [1021, 341], [1057, 220], [1097, 112], [1119, 57]], "atoms_Å": "Re 0.000 0.000 0.000; O -1.026 -0.230 -1.326; O 0.192 -1.478 0.802; O -0.640 1.158 1.052; C 2.991 -1.261 -1.337; C 2.474 0.121 -1.640; O 1.622 0.615 -0.598; H 3.670 -1.575 -2.132; H 2.179 -1.990 -1.281; H 3.535 -1.276 -0.393; H 1.910 0.146 -2.576; H 3.288 0.845 -1.707"}}, {"species": "ReO3", "name": "rhenium trioxide", "formula": "O3Re", "spin": "doublet", "⟨S²⟩_in_ωB97M-V": 0.754, "starts_relaxed": {"by the learned potential": 16, "by DFT, until clearly higher": 5}, "in_PBE0-D3(BJ)": {"bonds_to_the_centre": [{"ligand": "O", "count": 3, "distances_Å": {"Re–O": 1.691}, "bond_order": 1.67, "relaxed_force_constant_N_per_m": 907, "ligand's_intrinsic_charge_e": -0.6}], "angles_degrees": {"O–Re–O": [115]}, "centre's_charge_e": {"intrinsic": 1.79, "Bader": 2.48}, "centre's_intrinsic_spin_population": 0.97, "dipole_moment_D": 1.92, "highest_filled_level_eV": -8.9, "orbital_gap_eV": 3.92, "zero_point_energy_kJ_per_mol": 23.7, "entropy_at_298_K_J_per_mol_K": 299, "strongest_harmonic_infrared_bands_[cm⁻¹,km/mol]": [[189, 18], [332, 2], [1021, 354], [1072, 7]], "atoms_Å": "Re 0.000 0.000 0.000; O 0.429 0.712 -1.473; O 1.288 -0.631 0.896; O -1.385 -0.969 -0.046"}}, {"species": "OEt", "name": "ethoxyl radical", "formula": "C2H5O", "smiles": "CC[O]", "spin": "doublet", "⟨S²⟩_in_ωB97M-V": 0.754}], "run_times": ["search over shapes, conformers and spins, with the learned potential OrbMol-v2, 3 runs (4 to 12 atoms): 19 to 62 s each on 4 vCPUs (AMD EPYC).", "PBE0-D3(BJ) relaxations and vibrations, in the DFT code (12 atoms): 428 s on 8 vCPUs (AMD EPYC).", "single points in four functionals, with PBE0's charges and bond orders, in the DFT code (12 atoms): 105 s on 8 vCPUs (AMD EPYC).", "PBE0-D3(BJ) relaxations and vibrations, in the DFT code, 2 runs (4 to 8 atoms): 45 to 353 s each on 4 vCPUs (AMD EPYC).", "single points in four functionals, with PBE0's charges and bond orders, in the DFT code, 2 runs (4 to 8 atoms): 31 to 35 s each on 4 vCPUs (AMD EPYC).", "PBE0 single points without and with spin–orbit coupling, in the DFT code, 3 runs (4 to 12 atoms): 11 to 19 s each on 4 vCPUs (AMD EPYC).", "CCSD(T) in a triple-zeta basis, and MP2 in a quadruple-zeta one, in the DFT code (12 atoms): 222 s on 16 vCPUs (AMD EPYC).", "CCSD(T) in a triple-zeta basis, and MP2 in a quadruple-zeta one, in the DFT code, 2 runs (4 to 8 atoms): 27 to 109 s each on 8 vCPUs (AMD EPYC).", "PBE0-D3(BJ) single points of the two unrelaxed fragments, in the DFT code (4 atoms): 10 s on 4 vCPUs (AMD EPYC)."]}